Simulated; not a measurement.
{"formula": "Li3Fe2GaO6", "space_group": "P-3m1", "property": "band gap", "method": {"name": "HSE06, without phonons or spin–orbit coupling", "program": "dft", "known_error": "In our tests on 44 magnetic insulators of 3d metals, HSE06 missed the measured gap, mostly an edge of absorption, by 0.7 eV on average, and was usually too wide."}, "notes": ["Excitations within a partly filled d shell can absorb light far below this gap.", "The remaining notes are on the crystal's structure and ground state.", "r²SCAN+U can choose the wrong magnetic order, or give one to a crystal that really has none."], "values": {"band_gap_eV": 2.75, "gap_type": "indirect", "valence_top_at": "A", "conduction_bottom_at": "M", "least_direct_gap_eV": 2.97, "least_direct_gap_at": "L", "sizes_of_the_largest_moments_within_atomic_spheres_μB": {"Fe": 4.04, "O": 0.33}}, "structure": {"cell": {"a": 2.939, "c": 14.483}, "sites": [["Li", "1a", 0, 0, 0], ["Li", "2d", "1/3", "2/3", 0.3347], ["Fe", "2d", "1/3", "2/3", 0.8326], ["Ga", "1b", 0, 0, 0.5], ["O", "2c", 0, 0, 0.2449], ["O", "2d", "1/3", "2/3", 0.09], ["O", "2d", "1/3", "2/3", 0.5738]], "relaxed_in": "r²SCAN+U (U = 2.5 eV on Fe)", "starting_structure": "a calculated one, made by putting other elements into a structure from the Materials Project or the Crystallography Open Database and relaxing it with the learned potential PET-OMat"}, "ground_state": {"method": "r²SCAN+U", "program": "dft", "energy_above_hull_meV_per_atom": 32, "band_gap_eV": 1.81, "magnetic_order": "antiferromagnetic"}, "run_times": {"this_property": ["HSE06 single point with band energies (12 atoms, 98 k-points, bands at 6 k-points, spin-polarised): 39 s on 16 vCPUs (Intel Xeon)."]}}